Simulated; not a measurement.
{"film": "amorphous Al₃O₃N", "gas": "Kr", "method": "Plane-wave PAW DFT in VASP 6.6.1, at Γ, in fixed periodic cells with one neutral molecule or atom of the gas. The learned potential PET-MAD-S 1.6, with D3, proposed the sites and paths, and chose the optimiser's steps. Any structure here was then relaxed on r²SCAN+rVV10's own forces, with a cutoff of 400 eV and VASP's standard PAW datasets for most non-metals. Those settings also gave the vibrations, and leave multiple bonds such as N₂'s about 1% too long. Energies are single points at those structures, with more accurate datasets and a cutoff of 600 eV, in r²SCAN+rVV10, rev-vdW-DF2, PBE0-D3(BJ) and r²SCAN. The last lacks long-range dispersion, and any of them may prefer another site or path than the first's. Spin is assumed to be absent. Energies have no zero-point or thermal term, unless they say so.", "cells": "The film is modelled by 6 periodic cells, with no surface, which were chosen from 12 for a low energy and a wide gap. First the learned potential PET-MAD-S 1.6 quenched them from the melt at a median of about 60 K/ps, with springs to keep hot anions from pairing. r²SCAN, in an earlier build of our DFT code, then aged each by keeping whichever of over 100 local disturbances lowered it, and r²SCAN+rVV10 relaxed it to zero stress. This case tried 5 of them, with their atoms relaxed again in VASP.", "check_against_measurements": "This case has no verdict of its own. r²SCAN+rVV10's medians, with zero-point energy, were compared with measurements by marks that were set beforehand. For He, Ne, H₂, O₂, Ar and N₂ in plain, melt-quenched amorphous SiO₂ they're 0.07 eV from silica glass's heats of solution on average, and five bind too strongly. That passes the mark of 0.1 eV, but is 64% of their mean size, so it shows little more than that they're small. SiO₂ of ordinary density that was built by bond switching does the same.", "known_errors": "These are in r²SCAN+rVV10, with percentages of the values' mean size. A case's cells scatter by 0.12 eV (33%) on average, as a standard deviation, so a median of five is itself rough. In cells of 22 films, nearly all of light elements, eight k-points, relaxing at the final settings, or single points in a second code (our DFT code) each moved the value by at most 0.006 eV (under 2%) on average, as did eight copies of the cell with one molecule, in the learned potential. A harder search from another seed found a site more than 0.05 eV lower in 1 of 30 cells, by 0.38 eV (57% of that one).", "film_alone": {"atoms_in_a_cell": {"Al": 48, "N": 16, "O": 48}, "density_g_per_cm3": 3.17, "median_gap_at_Γ_eV": {"r²SCAN+rVV10": 3.64, "rev-vdW-DF2": 3.13, "PBE0-D3(BJ)": 5.35, "r²SCAN": 3.71}}, "definitions": "A cell's energy of solution is that of moving one molecule or atom from the vacuum to the lowest site found in that cell, and is negative where it binds. The gas has to stay whole, with no new covalent bond, though it may bind to a metal's ion, and H₂O, NH₃, HF and H₂ to any cation. The potential relaxed it from dozens of starts in each cell, and r²SCAN+rVV10 from the lowest few of those. A real film also has rare sites that cells so small lack, which could hold the first of a gas more tightly. The gas's vibrations are harmonic, with the film held. One whose force constant is negative or under 0.05 eV/Å² is listed as soft, and is raised to that wherever it's used. The film's strain energy is that of its atoms as they stand, with the gas taken away, minus the relaxed film's. Two of the film's atoms count as bonded up to 0.33 Å beyond their covalent radii's sum, but not a metal to a metal, Si or Ge, nor two cations that only share an edge. A bond is listed as broken or made only if their distance also changes by more than 0.5 Å.", "cells_with_a_value": 5, "median_energy_of_solution_eV": {"r²SCAN+rVV10": 2.22, "rev-vdW-DF2": 2.27, "PBE0-D3(BJ)": 2.03, "r²SCAN": 2.6}, "methods_with_dispersion_agree": {"on_the_sign": true, "spread_eV": 0.24, "as_a_percent_of_r²SCAN+rVV10's": 11}, "r²SCAN+rVV10's_median_with_the_gas's_zero-point_energy_eV": 2.25, "by_cell": {"cell 1": {"energy_above_the_free_gas_eV": {"r²SCAN+rVV10": 2.8, "rev-vdW-DF2": 2.89, "PBE0-D3(BJ)": 2.65, "r²SCAN": 3.18}, "r²SCAN+rVV10": {"zero-point_energy_above_the_free_gas's_eV": 0.03, "gas's_wavenumbers_per_cm": [80, 120, 230], "nearest_contacts_Å": "Kr···O 2.55, Kr···Al 2.68, Kr···O 2.70, Kr···Al 2.80, Kr···O 2.81, Kr···O 2.84", "gas's_Bader_charge": -0.05, "from_its_centre_to_the_untouched_film's_nearest_atom_Å": 2.11, "film's_largest_move_Å": "O 0.61", "film's_strain_energy_eV": 0.97, "film's_bonds_changed": "none", "film's_atoms_within_4_Å_of_that_centre": "O -0.22 -1.35 2.15; Al 1.44 0.94 -2.05; O -0.31 1.28 -2.35; Al -0.48 2.54 -1.07; O 1.28 -1.01 -2.29; O 1.29 2.39 -0.82; O -1.65 -2.40 -0.27; O 0.26 1.36 2.58; Al -1.83 -1.85 1.43; Al 1.62 -1.71 1.89; O -2.50 -0.27 1.81; Al -1.71 0.29 -2.65; N -1.22 2.89 0.68; Al -1.12 0.11 3.01; N 2.70 -0.11 1.75; O 1.34 -2.98 0.68; Al -0.18 -3.37 -0.16; O 3.08 0.42 -1.35; O -2.98 0.64 -1.53; Al 0.09 3.01 1.96; Al 1.92 0.93 2.99; Al 0.23 -2.21 -3.05; Al 3.72 0.61 0.31; N -1.54 -1.55 -3.21"}}, "cell 2": {"energy_above_the_free_gas_eV": {"r²SCAN+rVV10": 2.22, "rev-vdW-DF2": 2.27, "PBE0-D3(BJ)": 2.03, "r²SCAN": 2.6}, "r²SCAN+rVV10": {"zero-point_energy_above_the_free_gas's_eV": 0.03, "gas's_wavenumbers_per_cm": [130, 150, 170], "nearest_contacts_Å": "Kr···O 2.78, Kr···O 2.79, Kr···Al 2.84, Kr···O 2.84, Kr···N 2.87, Kr···O 2.89", "gas's_Bader_charge": -0.04, "from_its_centre_to_the_untouched_film's_nearest_atom_Å": 1.56, "film's_largest_move_Å": "O 1.35", "film's_strain_energy_eV": 0.88, "part_of_that_which_stays_once_the_film_is_relaxed_without_the_gas_eV": 0.47, "film's_bonds_changed": {"broken": {"Al–N": 1, "Al–O": 1}, "made": {"Al–O": 4, "Al–N": 1}}, "film's_atoms_within_4_Å_of_that_centre": "O 2.72 -0.56 0.10; O -0.27 0.31 -2.76; Al -0.11 -2.72 0.81; O -1.70 -1.72 1.49; N 0.32 2.69 0.94; O 1.06 -1.91 1.89; Al -1.84 0.69 -2.14; O -1.96 2.00 -0.92; Al -0.05 1.72 2.45; O -2.79 -0.44 -1.08; O 1.35 0.59 2.73; O 1.49 -1.79 -2.14; O -1.71 1.11 2.45; Al 2.48 -0.57 1.95; Al -0.51 3.09 -0.78; Al -2.54 -2.02 -0.12; N -1.09 -3.00 -0.77; Al 1.34 -0.24 -3.02; O 1.22 2.90 -1.48; Al 1.94 2.90 0.15; Al 2.65 -2.26 -0.59; Al -2.29 -0.56 2.73; O 1.41 -3.41 -0.11; Al 0.05 -2.94 -2.24; Al 3.70 0.58 -0.85"}}, "cell 3": {"energy_above_the_free_gas_eV": {"r²SCAN+rVV10": 3.29, "rev-vdW-DF2": 3.23, "PBE0-D3(BJ)": 3.09, "r²SCAN": 3.68}, "r²SCAN+rVV10": {"zero-point_energy_above_the_free_gas's_eV": 0.03, "gas's_wavenumbers_per_cm": [90, 180, 230], "nearest_contacts_Å": "Kr···Al 2.51, Kr···O 2.56, Kr···O 2.62, Kr···O 2.69, Kr···O 2.80, Kr···Al 2.88", "gas's_Bader_charge": -0.06, "from_its_centre_to_the_untouched_film's_nearest_atom_Å": 2.1, "film's_largest_move_Å": "Al 0.57", "film's_strain_energy_eV": 1.0, "film's_bonds_changed": {"broken": {"Al–O": 1}, "made": {"Al–O": 1}}, "film's_atoms_within_4_Å_of_that_centre": "Al -0.29 -1.20 -2.19; O 1.52 -0.86 -1.88; O -0.87 0.74 2.36; O 1.24 -1.19 2.07; O -1.88 -0.17 -2.06; Al 2.72 0.15 -0.94; N -2.45 1.45 0.44; N 2.62 0.97 0.81; Al -2.41 0.02 1.67; Al -1.14 2.25 1.50; Al -1.98 1.64 -1.55; O -2.17 -1.72 1.23; O 0.42 2.90 0.95; O -0.58 2.76 -1.58; Al 0.20 -0.37 3.22; N -0.92 -2.80 -1.42; O 1.92 -2.81 0.05; Al 2.99 -0.73 1.66; Al -2.55 -2.46 -0.35; Al 1.97 2.44 1.70; Al 0.42 -3.61 -0.37; O -0.13 -3.42 1.34; O 2.78 1.30 -2.28; Al 1.57 -2.98 1.86; Al 1.75 -0.05 -3.47; Al -0.02 3.92 -0.42; Al -1.39 -2.84 2.42"}}, "cell 4": {"energy_above_the_free_gas_eV": {"r²SCAN+rVV10": 2.0, "rev-vdW-DF2": 1.85, "PBE0-D3(BJ)": 1.9, "r²SCAN": 2.43}, "r²SCAN+rVV10": {"zero-point_energy_above_the_free_gas's_eV": 0.02, "gas's_wavenumbers_per_cm": [90, 130, 170], "nearest_contacts_Å": "Kr···Al 2.58, Kr···O 2.92, Kr···N 2.95, Kr···O 2.99, Kr···O 3.00, Kr···N 3.02", "gas's_Bader_charge": -0.04, "from_its_centre_to_the_untouched_film's_nearest_atom_Å": 1.05, "film's_largest_move_Å": "O 2.09", "film's_strain_energy_eV": 1.26, "part_of_that_which_stays_once_the_film_is_relaxed_without_the_gas_eV": 1.06, "film's_bonds_changed": {"broken": {"Al–O": 6, "Al–N": 1}, "made": {"Al–O": 10}}, "film's_atoms_within_4_Å_of_that_centre": "Al -1.62 -1.99 -0.27; O 0.22 2.64 1.22; N 0.15 -2.80 -0.91; O -2.85 -0.80 0.42; O 1.36 -0.32 -2.66; N 0.81 2.45 -1.58; O 2.76 1.17 0.46; O -1.45 0.84 2.53; Al 1.65 2.55 0.11; O -1.08 -1.83 2.28; Al 0.13 1.56 2.78; Al -0.93 2.09 -2.24; Al 1.80 -2.66 0.12; O -2.04 2.34 -0.85; O 2.83 -1.37 -0.72; Al -2.44 -0.63 2.22; Al 3.30 -0.51 0.82; O 1.76 0.80 2.86; O -2.11 -1.98 -1.95; Al 2.03 1.35 -2.54; N 2.44 -1.83 1.76; Al -1.36 3.23 0.56; N -1.20 0.78 -3.40; Al -0.55 -2.62 -2.59; Al 1.70 -1.07 3.29; Al 2.75 -1.41 -2.47"}}, "cell 5": {"energy_above_the_free_gas_eV": {"r²SCAN+rVV10": 1.59, "rev-vdW-DF2": 1.75, "PBE0-D3(BJ)": 1.47, "r²SCAN": 1.96}, "r²SCAN+rVV10": {"zero-point_energy_above_the_free_gas's_eV": 0.03, "gas's_wavenumbers_per_cm": [80, 140, 190], "nearest_contacts_Å": "Kr···O 2.75, Kr···O 2.76, Kr···Al 2.78, Kr···O 2.81, Kr···O 2.82, Kr···O 2.93", "gas's_Bader_charge": -0.02, "from_its_centre_to_the_untouched_film's_nearest_atom_Å": 2.48, "film's_largest_move_Å": "O 0.34", "film's_strain_energy_eV": 0.46, "film's_bonds_changed": "none", "film's_atoms_within_4_Å_of_that_centre": "O 1.15 -2.49 -0.24; O -0.46 1.72 -2.11; Al -1.33 2.36 -0.66; O -2.39 1.41 0.42; O 2.47 0.03 -1.34; O -0.28 -1.74 2.34; O 1.45 1.46 2.15; O -2.63 -1.42 0.46; Al 2.64 -1.48 -0.36; Al 1.09 -2.44 1.57; Al -3.07 0.06 -0.50; Al -2.00 -1.31 2.07; O -0.20 3.13 0.42; N 2.63 -1.41 1.55; N -1.83 0.28 3.08; Al 1.09 3.03 1.61; Al 2.44 0.16 2.66; N -2.93 1.00 -2.15; Al 1.02 2.29 -2.81; Al 3.29 1.59 -1.04; N -1.92 -1.76 -2.79; Al -0.34 -0.60 3.76; O 2.11 2.84 -1.47; Al -2.77 1.70 2.16"}}}, "run_times": ["r²SCAN+rVV10 relaxation and vibrations of the free gas, in VASP (1 atoms): 47 s on 16 vCPUs (AMD EPYC).", "single points in r²SCAN+rVV10, then rev-vdW-DF2, then r²SCAN, then PBE0-D3(BJ), in VASP, 16 runs (1 to 113 atoms): 177 to 1,632 s each on 16 vCPUs (AMD EPYC, Intel Xeon).", "r²SCAN+rVV10 relaxation of the film alone, in VASP, 14 runs (112 atoms): 139 to 920 s each on 16 vCPUs (AMD EPYC, Intel Xeon).", "the search for sites and paths with the learned potential PET-MAD-S 1.6, 5 runs (113 atoms): 7,013 to 10,616 s each on 16 vCPUs (AMD EPYC, Intel Xeon).", "r²SCAN+rVV10 relaxation of the gas at a site, in VASP, 10 runs (113 atoms): 134 to 333 s each on 16 vCPUs (AMD EPYC, Intel Xeon).", "r²SCAN+rVV10 search for the saddle at a top, in VASP, 51 runs (113 atoms): 269 to 2,195 s each on 16 vCPUs (AMD EPYC, Intel Xeon).", "r²SCAN+rVV10 relaxations from both sides of the highest top, in VASP, 6 runs (113 atoms): 771 to 1,581 s each on 16 vCPUs (AMD EPYC, Intel Xeon).", "single points in r²SCAN+rVV10, in VASP, 10 runs (112 atoms): 191 to 280 s each on 16 vCPUs (AMD EPYC, Intel Xeon).", "r²SCAN+rVV10 vibrations of the gas in the held film, in VASP, 10 runs (113 atoms): 294 to 450 s each on 16 vCPUs (AMD EPYC, Intel Xeon)."]}